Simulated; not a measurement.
{"material": "amorphous SiO₂/largely crystalline HfO₂ with an oxide layer of Pb", "family": "dipole layers between amorphous silica and largely crystalline hafnia", "design": {"dopant": "Pb", "codopant": null, "share": 50}, "added_cations_1e14_per_cm2": {"Pb": 7.26}, "method": "Learned potentials made this structure. NEP89 quenched the two films, and PET-MAD relaxed them, and then, with every mass set to 25 u, melted the middle of the stack at 5000 K, held it at 3200 K for 4.5 ps, cooled it to 1400 K in 9 ps and then to 100 K, and relaxed it. r²SCAN at 500 eV (PAW, Γ point, dipole correction) then relaxed it for up to 12 steps, towards 0.12 eV/Å. Atoms tagged 0 stayed where the potentials put them, and those tagged 2 moved as one body. The undoped stacks' and crystalline oxides' values were calculated beforehand in the DFT code, with the same PAW files. A threshold shift is the vacuum step of a blank, which is the same stack with a layer of HfO₂, less this stack's.", "check_against_measurements": "This method missed its check: for six elements, differences between mean shifts were 0.32 V off, where 0.25 was allowed and predicting no change gives 0.44. That supports a large change's direction, and not its size. The other quantities are unchecked. No measured shift was compared for Pb.", "limits": "There is no silicon channel, gate metal or fixed charge, and the layer was put at the interface by hand. The potentials have no explicit long-range electrostatics. PET-MAD's energies favour large dipoles more than r²SCAN's do, so it probably exaggerates differences between layers. The slab's free faces can set its gap. The melt's height is fixed by an assumed volume for each oxide, which the added thickness mostly repeats.", "note": "This is one small glass. Its step scatters from glass to glass by 0.6 to 1.2 V, depending on the layer, so only the mean of many is a prediction. A state's shares are as the DFT code divides it among the atoms, and another division would give other shares.", "zero_of_the_shifts": "The blank only adds HfO₂ to HfO₂, which should shift nothing, yet its vacuum step lies 0.26 ± 0.05 V from that of the stack with no layer, for an unknown cause. So the zero of these shifts is unsure by about that much, and those from the blank were mostly more negative than the measured ones.", "threshold_shift_of_all_cells_V": {"mean": -0.876, "standard_error": 0.071, "cells": 128, "mean_from_the_stack_with_no_layer": -0.611}, "r2SCAN": {"vacuum_step_hafnia_less_silica_eV": 0.6, "slab_gap_eV": 2.789, "highest_filled_state_shares": {"O": 0.95, "Si": 0.0, "Hf": 0.05, "Pb": 0.0}, "lowest_empty_state_shares": {"O": 0.42, "Si": 0.03, "Hf": 0.0, "Pb": 0.54}, "threshold_shift_V": -2.524, "largest_force_left_eV_per_angstrom": 0.093, "dopants": {"Pb": {"effective_coordination_number": 3.46, "oxygen_bond_angstrom": 2.344, "share_of_its_oxygens_on_Si": 0.48, "share_of_its_oxygens_on_Hf": 0.52}}, "Si_O_Si_bridges": 42, "oxygens_on_one_Si": 12, "O_O_bonds": 0}, "structure_from_the_learned_potentials": {"cell_angstrom": [10.5, 10.5, 30.0], "elements": "O O O O O Si O Si O O O O Si O Si O Si O Si O O O O Si O Si Si Si O Si O O O Si O Si Si O Si Si O O Si O O Si O Si O O O O O O O Si Si O O O O Si O O O O O O Si O O Si O O O O Hf O Hf Hf Hf Hf O O O O O O O Hf O O O O O O Hf O Hf Hf O O O O O O Hf O O O O Hf O Hf O O O Hf O Hf O O O O Hf O O O O O Hf Hf Hf O O Hf Hf O O Hf O Hf Hf Hf O Pb Pb Pb Pb O O Pb O O O O O Pb Pb Pb", "tags": "1110100010101001100111111110100100011111110100100011001110100000010000101121112222212122212111212212111121221121212122222211221222121111121121121111111111111111", "positions_angstrom": [[5.155, 0.921, 10.74], [4.238, 8.657, 11.916], [3.825, 6.206, 11.663], [7.817, 4.798, 8.162], [9.872, 3.497, 12.119], [1.522, 1.25, 6.411], [5.402, 3.393, 7.905], [4.64, 0.647, 6.542], [6.849, 8.129, 11.795], [2.52, 8.545, 5.591], [4.123, 4.304, 9.969], [1.077, 5.396, 6.892], [4.858, 10.404, 9.525], [9.558, 6.74, 8.123], [8.636, 4.002, 7.006], [9.332, 1.011, 9.253], [3.019, 7.605, 11.603], [3.071, 0.876, 6.297], [10.462, 2.067, 8.764], [0.614, 4.815, 15.446], [8.711, 5.643, 15.856], [7.415, 6.864, 9.551], [6.302, 4.346, 14.551], [8.963, 4.83, 12.024], [1.246, 1.848, 12.439], [10.007, 5.848, 14.917], [5.616, 8.519, 12.824], [1.106, 8.886, 6.308], [6.633, 2.334, 12.8], [4.436, 5.568, 5.91], [0.708, 10.421, 5.848], [0.653, 2.836, 9.99], [4.964, 9.688, 5.909], [10.241, 6.297, 6.704], [1.336, 2.779, 5.806], [9.287, 10.475, 10.518], [3.633, 4.651, 11.474], [10.499, 7.399, 14.804], [6.238, 3.881, 13.048], [0.916, 0.257, 12.594], [1.814, 7.479, 12.656], [9.309, 5.378, 10.504], [2.011, 4.146, 6.438], [8.607, 9.089, 10.036], [1.316, 8.785, 7.935], [4.153, 4.334, 8.39], [2.099, 4.165, 11.718], [5.995, 3.208, 6.381], [0.04, 7.7, 5.926], [4.352, 5.691, 7.531], [9.472, 5.679, 13.3], [2.424, 7.75, 10.086], [7.597, 3.036, 6.275], [9.241, 5.176, 6.036], [3.258, 10.085, 9.58], [0.86, 3.124, 11.561], [7.167, 8.315, 10.211], [9.753, 3.099, 7.747], [5.957, 9.185, 9.549], [5.626, 4.54, 5.516], [3.855, 8.33, 7.83], [4.02, 8.399, 6.2], [4.667, 7.1, 5.464], [5.421, 1.825, 5.777], [1.115, 1.322, 7.956], [8.289, 0.677, 11.574], [2.792, 3.655, 7.791], [5.012, 0.698, 8.126], [2.661, 8.774, 8.852], [3.067, 4.83, 5.396], [4.72, 3.941, 12.432], [8.626, 5.834, 9.092], [5.439, 7.509, 14.035], [8.706, 8.393, 20.469], [2.23, 2.066, 24.603], [10.254, 10.277, 13.6], [3.772, 7.269, 17.889], [2.19, 6.788, 16.85], [7.479, 8.464, 24.176], [2.228, 5.877, 23.081], [0.479, 8.465, 24.178], [0.479, 3.213, 24.178], [7.48, 6.99, 22.788], [5.281, 6.403, 16.745], [0.478, 9.715, 22.594], [3.402, 4.259, 15.736], [0.48, 1.742, 22.788], [5.73, 7.319, 24.602], [0.48, 4.465, 22.595], [1.947, 4.639, 17.007], [9.227, 9.758, 24.549], [4.34, 8.91, 16.807], [7.928, 6.459, 18.55], [3.56, 5.218, 18.482], [9.228, 2.066, 24.602], [5.305, 3.172, 19.823], [3.98, 8.463, 24.179], [7.478, 1.741, 22.788], [6.452, 2.463, 18.456], [5.728, 5.877, 23.08], [5.684, 0.43, 20.988], [2.332, 0.287, 20.948], [2.067, 2.696, 17.643], [0.553, 0.383, 18.686], [2.229, 7.317, 24.604], [2.482, 3.34, 20.453], [5.728, 0.628, 23.078], [9.229, 7.317, 24.603], [6.092, 8.432, 20.043], [5.708, 5.824, 20.921], [3.977, 4.463, 22.597], [7.362, 9.92, 20.477], [7.478, 9.714, 22.592], [2.032, 1.717, 19.412], [3.977, 9.713, 22.595], [5.341, 2.3, 16.813], [2.226, 9.758, 24.552], [2.228, 0.628, 23.079], [0.479, 6.992, 22.789], [9.229, 0.629, 23.077], [5.729, 2.068, 24.603], [5.728, 4.509, 24.554], [9.136, 0.499, 20.946], [0.158, 2.688, 20.07], [7.479, 3.213, 24.178], [3.979, 1.741, 22.789], [9.302, 5.687, 20.912], [3.978, 6.99, 22.792], [7.477, 4.464, 22.595], [2.226, 4.508, 24.555], [7.469, 6.8, 20.386], [9.229, 5.878, 23.079], [4.054, 9.814, 20.405], [5.923, 10.028, 13.396], [3.771, 0.644, 18.848], [9.473, 1.383, 19.215], [4.056, 4.623, 20.387], [9.228, 4.507, 24.552], [2.17, 5.788, 20.952], [8.723, 4.933, 17.706], [5.729, 9.759, 24.551], [0.58, 4.642, 20.465], [5.271, 4.463, 16.224], [3.979, 3.213, 24.179], [2.326, 10.138, 12.983], [6.345, 8.159, 15.976], [7.929, 0.706, 13.825], [0.504, 8.783, 20.439], [10.095, 8.016, 12.642], [7.494, 0.649, 18.827], [0.208, 4.983, 18.416], [6.955, 2.232, 10.49], [8.564, 2.95, 18.312], [6.721, 4.298, 17.625], [7.351, 4.659, 12.089], [0.305, 10.281, 11.083], [3.266, 8.23, 19.555], [3.626, 0.833, 16.647], [4.167, 0.995, 12.891], [2.221, 8.161, 14.953]]}, "structure_after_r2SCAN": {"cell_angstrom": [10.5, 10.5, 30.0], "elements": "O O O O O Si O Si O O O O Si O Si O Si O Si O O O O Si O Si Si Si O Si O O O Si O Si Si O Si Si O O Si O O Si O Si O O O O O O O Si Si O O O O Si O O O O O O Si O O Si O O O O Hf O Hf Hf Hf Hf O O O O O O O Hf O O O O O O Hf O Hf Hf O O O O O O Hf O O O O Hf O Hf O O O Hf O Hf O O O O Hf O O O O O Hf Hf Hf O O Hf Hf O O Hf O Hf Hf Hf O Pb Pb Pb Pb O O Pb O O O O O Pb Pb Pb", "tags": "1110100010101001100111111110100100011111110100100011001110100000010000101121112222212122212111212212111121221121212122222211221222121111121121121111111111111111", "positions_angstrom": [[5.142, 0.926, 10.753], [4.314, 8.578, 11.898], [3.734, 6.169, 11.744], [7.817, 4.798, 8.162], [9.807, 3.466, 12.078], [1.522, 1.25, 6.411], [5.402, 3.393, 7.905], [4.64, 0.647, 6.542], [6.912, 8.156, 11.76], [2.52, 8.545, 5.591], [4.072, 4.348, 9.96], [1.077, 5.396, 6.892], [4.844, 10.413, 9.536], [9.558, 6.74, 8.123], [8.636, 4.002, 7.006], [9.308, 1.029, 9.222], [3.01, 7.618, 11.657], [3.071, 0.876, 6.297], [10.462, 2.067, 8.764], [0.497, 4.856, 15.392], [8.563, 5.614, 15.852], [7.403, 6.866, 9.519], [6.187, 4.412, 14.51], [8.9, 4.8, 12.003], [1.162, 1.815, 12.445], [9.844, 5.852, 14.909], [5.68, 8.493, 12.812], [1.106, 8.886, 6.308], [6.666, 2.325, 12.856], [4.436, 5.568, 5.91], [0.708, 10.421, 5.848], [0.65, 2.826, 9.989], [4.964, 9.688, 5.909], [10.241, 6.297, 6.704], [1.336, 2.779, 5.806], [9.28, 10.458, 10.46], [3.585, 4.629, 11.484], [10.258, 7.418, 14.768], [6.198, 3.868, 13.04], [0.963, 0.199, 12.472], [1.798, 7.569, 12.708], [9.286, 5.369, 10.498], [2.011, 4.146, 6.438], [8.589, 9.102, 9.925], [1.316, 8.785, 7.935], [4.153, 4.334, 8.39], [2.061, 4.12, 11.728], [5.995, 3.208, 6.381], [0.04, 7.7, 5.926], [4.352, 5.691, 7.531], [9.356, 5.626, 13.292], [2.452, 7.767, 10.107], [7.597, 3.036, 6.275], [9.241, 5.176, 6.036], [3.243, 10.104, 9.551], [0.813, 3.096, 11.572], [7.164, 8.325, 10.17], [9.753, 3.099, 7.747], [5.939, 9.19, 9.53], [5.626, 4.54, 5.516], [3.855, 8.33, 7.83], [4.02, 8.399, 6.2], [4.667, 7.1, 5.464], [5.421, 1.825, 5.777], [1.115, 1.322, 7.956], [8.304, 0.63, 11.557], [2.792, 3.655, 7.791], [5.012, 0.698, 8.126], [2.661, 8.774, 8.852], [3.067, 4.83, 5.396], [4.701, 3.857, 12.365], [8.626, 5.834, 9.092], [5.599, 7.484, 14.026], [8.475, 8.496, 20.477], [1.989, 2.173, 24.573], [10.372, 10.145, 13.522], [3.55, 7.39, 17.851], [1.946, 6.921, 16.805], [7.238, 8.57, 24.146], [1.987, 5.984, 23.051], [0.238, 8.571, 24.149], [0.238, 3.32, 24.148], [7.238, 7.097, 22.758], [5.121, 6.537, 16.767], [0.237, 9.822, 22.564], [3.271, 4.37, 15.761], [0.239, 1.849, 22.758], [5.489, 7.425, 24.572], [0.239, 4.572, 22.566], [1.776, 4.768, 16.997], [8.986, 9.864, 24.52], [4.002, 8.948, 16.608], [7.741, 6.614, 18.503], [3.312, 5.376, 18.461], [8.987, 2.173, 24.572], [5.05, 3.304, 19.788], [3.739, 8.57, 24.149], [7.237, 1.848, 22.758], [6.238, 2.595, 18.456], [5.487, 5.984, 23.05], [5.453, 0.549, 20.947], [2.099, 0.414, 20.906], [1.91, 2.804, 17.596], [0.33, 0.525, 18.593], [1.988, 7.424, 24.574], [2.237, 3.472, 20.398], [5.487, 0.735, 23.048], [8.988, 7.423, 24.574], [5.871, 8.547, 19.947], [5.466, 5.951, 20.881], [3.736, 4.57, 22.567], [7.125, 10.03, 20.445], [7.237, 9.821, 22.562], [1.787, 1.813, 19.407], [3.736, 9.82, 22.565], [5.16, 2.477, 16.779], [1.985, 9.865, 24.522], [1.987, 0.735, 23.049], [0.238, 7.098, 22.759], [8.988, 0.735, 23.047], [5.488, 2.174, 24.573], [5.487, 4.616, 24.524], [8.9, 0.599, 20.911], [-0.064, 2.768, 20.052], [7.238, 3.32, 24.149], [3.738, 1.848, 22.759], [9.065, 5.786, 20.855], [3.738, 7.097, 22.762], [7.236, 4.571, 22.565], [1.985, 4.615, 24.525], [7.245, 6.904, 20.346], [8.988, 5.984, 23.05], [3.829, 9.962, 20.356], [5.948, 10.024, 13.364], [3.531, 0.779, 18.782], [9.246, 1.477, 19.188], [3.82, 4.754, 20.38], [8.987, 4.613, 24.522], [1.925, 5.911, 20.918], [8.535, 5.044, 17.741], [5.488, 9.866, 24.522], [0.361, 4.727, 20.45], [5.15, 4.615, 16.188], [3.738, 3.32, 24.15], [2.426, 10.144, 12.717], [6.12, 8.344, 16.035], [7.96, 0.638, 13.817], [0.254, 8.832, 20.461], [10.083, 7.957, 12.588], [7.26, 0.761, 18.783], [0.042, 5.057, 18.378], [6.954, 2.217, 10.54], [8.341, 3.072, 18.34], [6.524, 4.429, 17.641], [7.287, 4.62, 12.024], [0.307, 10.266, 10.978], [3.049, 8.384, 19.482], [3.315, 1.235, 16.584], [4.185, 0.989, 12.956], [1.872, 8.466, 15.146]]}, "run_times": ["melt and quench of 2 cells with the learned potential PET-MAD, 64 runs (160 atoms): 1,930 to 5,071 s each on 4 vCPUs (AMD EPYC, Intel Xeon).", "r²SCAN relaxation, 128 runs (160 atoms): 90 to 915 s each on 16 vCPUs (AMD EPYC, Intel Xeon).", "HSE06 single point, 4 runs (160 atoms): 415 to 471 s each on 16 vCPUs (AMD EPYC)."]}